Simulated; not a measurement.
{"formula": "CaZn2", "space_group": "P6/mmm", "property": "relaxed structure and ground state", "method": {"name": "vdW-DF2", "program": "VASP 6.6.1", "in_general": "The crystal is relaxed with density functional theory in VASP, a plane-wave PAW code, using vdW-DF2, a nonlocal van der Waals functional, with spin. DFT starts from a learned potential's guess (PET-MAD or PET-OMat) where that lies near the starting structure, and from the starting structure too where the guess goes far. A few collinear magnetic orders are tried wherever a moment survives, and the relaxation keeps the starting symmetry unless such an order lowers it. All this is at 0 K, for perfectly ordered crystals, without zero-point energy, spin–orbit coupling or a Hubbard U. VASP gives the energies, forces and stresses, and our own optimiser moves the atoms and the cell, with the stress corrected for the finite cutoff."}, "structure": {"cell": {"a": 4.601, "c": 3.847}, "sites": [["Ca", "1a", 0, 0, 0], ["Zn", "2d", "1/3", "2/3", 0.5]], "relaxed_in": "vdW-DF2", "starting_structure": "a calculated one from the Materials Project", "before_relaxation": {"space_group": "Imma", "cell": {"a": 4.549, "b": 7.343, "c": 7.431}, "sites": [["Ca", "4e", 0, 0.25, 0.0527], ["Zn", "8h", 0, 0.0642, 0.6635]]}}, "values": {"volume_Å3_per_atom": 23.51, "density_g_per_cm3": 4.02, "formation_energy_eV_per_atom": -0.418, "band_gap_eV": 0.0, "magnetic_order": "none"}, "notes_on_the_results": {"notes": ["Relaxed CaZn₂: space group P6/mmm, 3 atoms in the primitive cell, 23.51 Å³ per atom, 4.02 g/cm³", "The crystal began in space group Imma with 6 atoms in the primitive cell, and ended within 0.03 Å of this higher symmetry.", "Neighbours: Ca has 12 Zn at 3.28 Å and 2 Ca at 3.85 Å. Zn has 3 Zn at 2.66 Å and 6 Ca at 3.28 Å.", "DFT ends in this structure from a learned potential's guess, which lay near the starting structure.", "Formation energy: −0.418 eV per atom, from fcc Ca (space group Fm-3m) and hcp Zn (space group P6_3/mmc).", "Magnetism: no moments. No lower state came from starting with parallel spins.", "Band gap (vdW-DF2): none, so it is a metal. The density of states at the Fermi level, averaged over about 0.1 eV, is 0.71 per eV per atom."]}, "run_times": {"this_calculation": ["VASP, vdW-DF2 single point, 6 runs (light settings): from 18 s (3 atoms, 72 k-points, spin-polarised) to 62 s (6 atoms, 32 k-points, spin-polarised) on 16 vCPUs, summing to 4.1 min.", "The learned potential PET-OMat, finite-difference Hessian to precondition DFT's relaxation, 5 runs: from 7 s (3 atoms) to 10 s (6 atoms) on 4 vCPUs (Intel Xeon), summing to 41 s.", "VASP, vdW-DF2 relaxation, 5 runs: from 92 s (3 atoms, 256 k-points, 5 steps) to 5.6 min (6 atoms, 320 k-points, 5 steps) on 16 vCPUs, summing to 19 min.", "VASP, vdW-DF2 single point with band energies (3 atoms, 640 k-points, bands at 266 k-points): 88 s on 16 vCPUs (AMD EPYC).", "Together these used 6.6 vCPU-hours."]}}